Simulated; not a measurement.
{"formula": "CsCuO2", "space_group": "Cmcm", "property": "orbital make-up of the electronic states", "method": {"name": "r²SCAN, with Löwdin's projections of the states", "program": "our DFT code", "known_error": "In our tests on 61 crystals, our DFT code and VASP agreed within 0.05 eV on a centre and 1 point on a share nine times in ten, but another choice of orbitals often changes a share by 10 to 60% of itself, and typically moves a centre by 0.1 eV, or by 0.3 for an early metal's d and 0.7 for a metal's p."}, "notes": ["Our DFT code projects the states on free atoms' orbitals, made orthogonal by Löwdin's method, and our own script averages over energy, so counts and shares are approximate.", "A shell's centre is the mean energy of the middle 80% of its filled states, over all its element's atoms, and its marks are the means around their 10% and 90% points. Its count includes its share of the bonds, so a formally empty shell has one too.", "What a shell has below the lowest energy that is counted, as in the 2s bands of N, O and F, is left out, so its count can be short.", "Energies are from the valence-band top, and states are counted down to −12 eV, or −17 for Cs 5p. A shell may have gaps between its marks, so its centre is a mean and needn't be a level. Weight in a distant band can pull a mark far out, and the centre too.", "The shares of the highest filled and the lowest empty state are means over any states that are degenerate with them. Those within 0.3 eV can differ, since a flatter band nearby can outweigh that state.", "The rest of the states lies in shells that aren't named, such as most elements' outer s, or in no orbital, as between the atoms. Most metals' empty p shells aren't projected on, so their neighbours' counts and shares take in part of that weight.", "The empty d shell of Cs isn't projected on, so the other atoms' shares take in part of that weight.", "These states are calculated without spin–orbit coupling, which would split Cs 5p.", "The remaining notes are on the crystal's structure and ground state.", "In our tests on oxides and fluorides of Cu or Ag that is beyond divalent, the gap in r²SCAN was typically 45 to 65% narrower than HSE06's, which may itself be too wide."], "structure": {"cell": {"a": 5.32, "b": 12.168, "c": 5.418}, "sites": [["Cs", "4c", 0, 0.1847, 0.25], ["Cu", "4c", 0, 0.4983, 0.25], ["O", "8f", 0, 0.4002, -0.0032]], "relaxed_in": "r²SCAN", "starting_structure": "a measured one from the Crystallography Open Database"}, "values": {"filled_shells": {"Cs 5p": {"electrons_per_atom": 5.9, "centre_eV": -7.55, "lower_mark_eV": -7.9, "upper_mark_eV": -6.7}, "Cu 3d": {"electrons_per_atom": 9.0, "centre_eV": -3.12, "lower_mark_eV": -5.2, "upper_mark_eV": -1.1}, "O 2p": {"electrons_per_atom": 5.1, "centre_eV": -2.51, "lower_mark_eV": -5.3, "upper_mark_eV": -0.5}}, "shares_within_0.3_eV_of_the_valence_band_top_percent": {"O 2p": 66, "Cu 3d": 30, "the rest": 4}, "shares_within_0.3_eV_of_the_conduction_band_bottom_percent": {"O 2p": 55, "Cu 3d": 38, "the rest": 7}, "shares_of_the_highest_filled_state_percent": {"O 2p": 67, "Cu 3d": 29, "the rest": 3}, "shares_of_the_lowest_empty_state_percent": {"O 2p": 53, "Cu 3d": 40, "the rest": 7}}, "ground_state": {"method": "r²SCAN", "program": "our DFT code", "energy_above_hull_meV_per_atom": 0, "magnetic_order": "none"}, "notes_on_the_results": {"notes": ["The highest energy at which Cs 5p holds most of the states is −7.14 eV, and the next band begins 1.25 eV above that."]}, "run_times": {"this_property": ["Our DFT code, r²SCAN single point with density of states (8 atoms, 5×5×5 k-mesh, 1,440-point k-mesh for the density of states): 13 s on 16 vCPUs (AMD EPYC)."]}}